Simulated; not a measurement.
{"material": "amorphous SiO₂/largely crystalline HfO₂ with an oxide layer of 50% Be and 50% Zr", "family": "dipole layers between amorphous silica and largely crystalline hafnia", "design": {"dopant": "Zr", "codopant": "Be", "share": 50}, "added_cations_1e14_per_cm2": {"Be": 3.63, "Zr": 3.63}, "method": "Learned potentials made this structure. NEP89 quenched the two films, and PET-MAD relaxed them, and then, with every mass set to 25 u, melted the middle of the stack at 5000 K, held it at 3200 K for 4.5 ps, cooled it to 1400 K in 9 ps and then to 100 K, and relaxed it. r²SCAN at 500 eV (PAW, Γ point, dipole correction) then relaxed it for up to 12 steps, towards 0.12 eV/Å. Atoms tagged 0 stayed where the potentials put them, and those tagged 2 moved as one body. The undoped stacks' and crystalline oxides' values were calculated beforehand in the DFT code, with the same PAW files. A threshold shift is the vacuum step of a blank, which is the same stack with a layer of HfO₂, less this stack's.", "check_against_measurements": "This method missed its check: for six elements, differences between mean shifts were 0.32 V off, where 0.25 was allowed and predicting no change gives 0.44. That supports a large change's direction, and not its size. The other quantities are unchecked. No measured shift was compared for Be. No measured shift was compared for Zr.", "limits": "There is no silicon channel, gate metal or fixed charge, and the layer was put at the interface by hand. The potentials have no explicit long-range electrostatics. PET-MAD's energies favour large dipoles more than r²SCAN's do, so it probably exaggerates differences between layers. The slab's free faces can set its gap. The melt's height is fixed by an assumed volume for each oxide, which the added thickness mostly repeats.", "note": "This is one small glass. Its step scatters from glass to glass by 0.6 to 1.2 V, depending on the layer, so only the mean of many is a prediction. A state's shares are as the DFT code divides it among the atoms, and another division would give other shares.", "zero_of_the_shifts": "The blank only adds HfO₂ to HfO₂, which should shift nothing, yet its vacuum step lies 0.26 ± 0.05 V from that of the stack with no layer, for an unknown cause. So the zero of these shifts is unsure by about that much, and those from the blank were mostly more negative than the measured ones.", "threshold_shift_of_all_cells_V": {"mean": 0.034, "standard_error": 0.067, "cells": 128, "mean_from_the_stack_with_no_layer": 0.299}, "r2SCAN": {"vacuum_step_hafnia_less_silica_eV": -1.447, "slab_gap_eV": 4.229, "highest_filled_state_shares": {"O": 0.93, "Si": 0.0, "Hf": 0.04, "Zr": 0.02, "Be": 0.01}, "lowest_empty_state_shares": {"O": 0.39, "Si": 0.0, "Hf": 0.6, "Zr": 0.0, "Be": 0.0}, "threshold_shift_V": -0.123, "largest_force_left_eV_per_angstrom": 0.068, "dopants": {"Be": {"effective_coordination_number": 3.05, "oxygen_bond_angstrom": 1.589, "share_of_its_oxygens_on_Si": 0.4, "share_of_its_oxygens_on_Hf": 0.5}, "Zr": {"effective_coordination_number": 5.39, "oxygen_bond_angstrom": 2.116, "share_of_its_oxygens_on_Si": 0.11, "share_of_its_oxygens_on_Hf": 0.84}}, "Si_O_Si_bridges": 44, "oxygens_on_one_Si": 8, "O_O_bonds": 0}, "structure_from_the_learned_potentials": {"cell_angstrom": [10.5, 10.5, 28.0], "elements": "O Si Si O O Si Si O O Si O O O O O O Si Si O O O O O Si O O O O O Si O O Si Si Si O O O O O Si O Si O O Si O Si O O O O O O Si Si Si O Si O Si O O O O O Si Si Si O O O O O O O Hf O O Hf Hf O Hf O Hf O O Hf O O O Hf O O Hf O Hf O O Hf O O O O Hf O O O Hf Hf O O O Hf O Hf O Hf O O O Hf O Hf O Hf O O O Hf O O Hf O O Hf O Hf O O O Hf O O O Zr Zr O Be O O O Be O O Be O Zr Zr O O O Be O", "tags": "01110110100100100000110011110000010110001101001101000110001101001101100012212112121121211212222111121122221221122221211121122112121112212211212211111111111111111111", "positions_angstrom": [[3.617, 1.126, 7.162], [9.527, 0.675, 11.605], [6.784, 0.417, 11.025], [7.399, 0.703, 9.543], [2.63, 7.328, 5.335], [6.706, 4.709, 10.711], [3.781, 1.585, 11.191], [6.095, 4.151, 5.572], [5.95, 2.199, 13.632], [1.507, 3.139, 5.958], [9.418, 0.23, 5.789], [2.039, 8.125, 9.875], [2.141, 4.634, 5.719], [0.182, 6.115, 5.781], [6.97, 9.352, 11.422], [10.441, 2.784, 5.625], [6.279, 2.517, 5.762], [1.749, 6.162, 6.111], [7.219, 9.412, 6.64], [8.988, 1.961, 7.712], [5.248, 0.819, 11.071], [7.977, 1.146, 12.043], [2.459, 2.173, 5.061], [8.832, 9.543, 6.741], [6.203, 3.302, 9.996], [4.408, 7.963, 10.975], [8.539, 7.51, 10.422], [2.436, 6.181, 11.742], [9.32, 8.074, 6.345], [2.61, 7.685, 8.43], [4.846, 8.746, 6.102], [6.202, 2.205, 7.361], [6.778, 5.261, 6.562], [8.33, 8.489, 11.667], [9.443, 6.507, 6.717], [9.849, 1.255, 10.129], [8.343, 7.705, 13.055], [1.699, 2.822, 7.553], [9.465, 6.393, 8.348], [7.808, 2.2, 5.31], [1.0, 5.43, 12.034], [6.317, 4.466, 12.277], [3.26, 8.761, 5.878], [0.121, 5.873, 10.727], [5.09, 1.649, 5.046], [9.194, 1.832, 6.087], [3.064, 1.661, 9.709], [2.814, 7.7, 11.272], [9.324, 9.931, 8.24], [6.011, 6.09, 10.241], [3.969, 6.852, 8.744], [2.619, 8.9, 7.356], [6.53, 4.688, 8.062], [2.341, 8.649, 12.447], [5.192, 3.471, 12.935], [3.077, 2.262, 8.189], [6.088, 8.315, 7.008], [6.265, 6.781, 6.518], [9.248, 6.14, 9.942], [0.171, 1.193, 12.62], [3.602, 1.123, 5.531], [2.85, 0.855, 12.252], [8.343, 5.433, 6.218], [1.749, 6.509, 7.718], [9.582, 9.566, 11.637], [9.398, 5.742, 15.757], [5.746, 3.326, 8.439], [8.881, 0.859, 8.887], [5.188, 7.342, 9.686], [5.972, 8.356, 8.641], [3.092, 10.142, 5.028], [4.138, 3.494, 8.289], [4.144, 1.934, 16.084], [0.24, 8.0, 20.948], [0.289, 9.751, 22.903], [1.672, 0.997, 17.332], [1.655, 9.749, 21.428], [6.529, 6.353, 19.27], [9.462, 2.443, 18.73], [6.904, 2.742, 21.447], [0.187, 8.099, 18.82], [5.493, 0.997, 20.958], [7.776, 3.088, 17.521], [6.542, 8.134, 17.251], [9.496, 4.494, 22.539], [1.158, 6.208, 19.073], [8.348, 9.747, 22.968], [0.028, 4.269, 18.895], [2.08, 2.917, 15.094], [8.015, 4.492, 21.16], [8.947, 7.368, 18.638], [6.904, 6.244, 21.446], [3.091, 9.747, 22.963], [8.35, 6.247, 22.968], [1.655, 2.748, 21.426], [6.528, 9.696, 19.371], [5.24, 8.039, 18.756], [4.133, 3.064, 11.783], [8.636, 8.066, 16.029], [6.907, 9.744, 21.442], [1.439, 9.718, 19.306], [4.164, 10.046, 18.3], [5.534, 2.743, 22.919], [5.488, 4.492, 20.96], [1.654, 6.249, 21.428], [2.77, 8.0, 21.144], [9.587, 9.965, 18.108], [8.018, 7.994, 21.155], [9.494, 7.996, 22.538], [5.199, 4.66, 18.802], [9.249, 2.897, 16.044], [5.49, 7.988, 20.96], [8.348, 2.742, 22.972], [9.496, 0.996, 22.537], [5.535, 6.241, 22.919], [1.608, 10.169, 13.336], [0.238, 4.498, 20.947], [5.523, 1.0, 18.87], [9.601, 3.232, 13.638], [8.812, 4.803, 18.178], [0.291, 2.749, 22.904], [2.736, 2.812, 17.458], [6.655, 2.887, 19.305], [4.237, 4.497, 22.541], [5.533, 9.745, 22.91], [9.701, 7.441, 14.447], [3.747, 4.557, 17.253], [2.772, 0.997, 21.142], [8.146, 0.262, 15.244], [4.237, 7.996, 22.541], [3.802, 7.899, 16.972], [6.727, 2.865, 15.767], [0.292, 0.956, 18.82], [2.768, 4.501, 21.144], [0.29, 6.247, 22.905], [7.917, 9.738, 16.969], [0.243, 1.002, 20.946], [4.238, 0.996, 22.539], [2.16, 5.495, 15.348], [1.491, 2.732, 19.304], [8.021, 0.995, 21.152], [7.88, 6.45, 17.308], [3.092, 2.748, 22.955], [3.091, 6.25, 22.96], [2.626, 0.033, 15.048], [8.012, 2.054, 14.464], [2.651, 9.608, 16.995], [1.068, 4.184, 17.21], [5.274, 2.697, 15.212], [8.282, 4.894, 10.386], [3.988, 6.349, 18.951], [4.195, 2.612, 18.821], [2.984, 4.264, 14.844], [0.252, 5.894, 13.439], [4.44, 4.004, 14.297], [0.248, 2.818, 12.707], [6.509, 4.804, 17.29], [0.133, 4.266, 15.191], [2.583, 6.26, 17.252], [7.021, 1.022, 17.557], [1.197, 3.841, 12.172], [0.315, 9.011, 14.308], [2.95, 1.584, 15.162], [1.272, 8.066, 17.104]]}, "structure_after_r2SCAN": {"cell_angstrom": [10.5, 10.5, 28.0], "elements": "O Si Si O O Si Si O O Si O O O O O O Si Si O O O O O Si O O O O O Si O O Si Si Si O O O O O Si O Si O O Si O Si O O O O O O Si Si Si O Si O Si O O O O O Si Si Si O O O O O O O Hf O O Hf Hf O Hf O Hf O O Hf O O O Hf O O Hf O Hf O O Hf O O O O Hf O O O Hf Hf O O O Hf O Hf O Hf O O O Hf O Hf O Hf O O O Hf O O Hf O O Hf O Hf O O O Hf O O O Zr Zr O Be O O O Be O O Be O Zr Zr O O O Be O", "tags": "01110110100100100000110011110000010110001101001101000110001101001101100012212112121121211212222111121122221221122221211121122112121112212211212211111111111111111111", "positions_angstrom": [[3.617, 1.126, 7.162], [9.506, 0.788, 11.589], [6.772, 0.522, 11.01], [7.394, 0.729, 9.521], [2.63, 7.328, 5.335], [6.753, 4.745, 10.672], [3.806, 1.761, 11.177], [6.095, 4.151, 5.572], [5.862, 2.385, 13.638], [1.507, 3.139, 5.958], [9.418, 0.23, 5.789], [2.068, 8.198, 9.861], [2.141, 4.634, 5.719], [0.182, 6.115, 5.781], [6.924, 9.461, 11.419], [10.441, 2.784, 5.625], [6.279, 2.517, 5.762], [1.749, 6.162, 6.111], [7.219, 9.412, 6.64], [8.988, 1.961, 7.712], [5.244, 0.954, 11.062], [7.959, 1.283, 12.003], [2.459, 2.173, 5.061], [8.832, 9.543, 6.741], [6.263, 3.32, 9.982], [4.441, 8.018, 10.964], [8.483, 7.602, 10.378], [2.43, 6.374, 11.802], [9.32, 8.074, 6.345], [2.61, 7.685, 8.43], [4.846, 8.746, 6.102], [6.202, 2.205, 7.361], [6.778, 5.261, 6.562], [8.284, 8.595, 11.62], [9.443, 6.507, 6.717], [9.849, 1.313, 10.1], [8.305, 7.817, 13.008], [1.699, 2.822, 7.553], [9.465, 6.393, 8.348], [7.808, 2.2, 5.31], [0.995, 5.616, 12.02], [6.414, 4.539, 12.254], [3.26, 8.761, 5.878], [0.128, 6.069, 10.72], [5.09, 1.649, 5.046], [9.194, 1.832, 6.087], [3.053, 1.703, 9.718], [2.841, 7.863, 11.281], [9.324, 9.931, 8.24], [6.002, 6.097, 10.221], [3.969, 6.852, 8.744], [2.619, 8.9, 7.356], [6.53, 4.688, 8.062], [2.426, 8.918, 12.389], [5.18, 3.664, 12.878], [3.077, 2.262, 8.189], [6.088, 8.315, 7.008], [6.265, 6.781, 6.518], [9.242, 6.24, 9.939], [0.16, 1.353, 12.572], [3.602, 1.123, 5.531], [2.881, 1.146, 12.305], [8.343, 5.433, 6.218], [1.749, 6.509, 7.718], [9.53, 9.68, 11.605], [9.421, 6.117, 15.702], [5.746, 3.326, 8.439], [8.882, 0.863, 8.88], [5.183, 7.355, 9.681], [5.972, 8.356, 8.641], [3.092, 10.142, 5.028], [4.138, 3.494, 8.289], [4.128, 2.322, 16.047], [0.212, 8.536, 20.814], [0.261, 10.288, 22.769], [1.635, 1.538, 17.225], [1.627, 10.286, 21.294], [6.513, 6.862, 19.136], [9.447, 2.98, 18.631], [6.876, 3.279, 21.313], [0.151, 8.613, 18.699], [5.464, 1.534, 20.824], [7.772, 3.586, 17.409], [6.478, 8.613, 17.125], [9.467, 5.03, 22.405], [1.121, 6.729, 18.968], [8.32, 10.283, 22.834], [0.014, 4.815, 18.768], [2.09, 3.381, 15.057], [7.987, 5.029, 21.026], [8.885, 7.965, 18.483], [6.876, 6.78, 21.312], [3.062, 10.284, 22.829], [8.321, 6.783, 22.834], [1.626, 3.285, 21.292], [6.551, 10.209, 19.221], [5.189, 8.558, 18.628], [4.175, 3.272, 11.675], [8.582, 8.492, 15.9], [6.879, 10.281, 21.308], [1.439, 10.237, 19.148], [4.148, 10.539, 18.269], [5.506, 3.279, 22.785], [5.46, 5.029, 20.826], [1.626, 6.786, 21.294], [2.742, 8.536, 21.01], [9.595, 10.482, 17.995], [7.99, 8.531, 21.021], [9.466, 8.532, 22.404], [5.19, 5.164, 18.671], [9.248, 3.307, 15.964], [5.461, 8.525, 20.826], [8.32, 3.279, 22.838], [9.468, 1.533, 22.403], [5.506, 6.778, 22.785], [1.65, 10.414, 13.313], [0.21, 5.034, 20.813], [5.516, 1.512, 18.736], [9.613, 3.451, 13.556], [8.775, 5.327, 18.109], [0.263, 3.285, 22.77], [2.721, 3.327, 17.377], [6.64, 3.406, 19.174], [4.209, 5.033, 22.406], [5.505, 10.282, 22.775], [9.673, 7.733, 14.404], [3.749, 5.044, 17.142], [2.744, 1.534, 21.008], [8.144, 0.657, 15.196], [4.209, 8.532, 22.406], [3.766, 8.436, 16.888], [6.723, 3.315, 15.654], [0.253, 1.493, 18.694], [2.74, 5.038, 21.01], [0.262, 6.783, 22.771], [7.891, 10.163, 16.937], [0.215, 1.539, 20.812], [4.21, 1.532, 22.405], [2.275, 5.997, 15.232], [1.474, 3.272, 19.183], [7.993, 1.532, 21.018], [7.828, 6.934, 17.207], [3.063, 3.284, 22.821], [3.063, 6.786, 22.826], [2.56, 0.452, 15.033], [7.98, 2.4, 14.382], [2.593, 10.117, 16.992], [1.066, 4.712, 17.093], [5.271, 3.012, 15.158], [8.325, 4.962, 10.375], [3.97, 6.849, 18.818], [4.188, 3.121, 18.726], [3.027, 4.714, 14.762], [0.228, 6.099, 13.406], [4.439, 4.316, 14.182], [0.246, 2.992, 12.644], [6.487, 5.293, 17.144], [0.114, 4.605, 15.09], [2.581, 6.767, 17.099], [7.044, 1.514, 17.459], [1.198, 4.026, 12.127], [0.343, 9.256, 14.226], [2.907, 1.998, 15.133], [1.24, 8.554, 16.997]]}, "run_times": ["melt and quench of 2 cells with the learned potential PET-MAD, 64 runs (164 atoms): 2,131 to 5,766 s each on 4 vCPUs (AMD EPYC, Intel Xeon).", "r²SCAN relaxation, 128 runs (164 atoms): 101 to 643 s each on 16 vCPUs (AMD EPYC, Intel Xeon).", "HSE06 single point, 4 runs (164 atoms): 531 to 794 s each on 16 vCPUs (AMD EPYC, Intel Xeon)."]}